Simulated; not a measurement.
{"formula": "Ba2YInSe5", "space_group": "Cmc2_1", "property": "Pockels effect", "method": {"name": "r²SCAN perturbation theory for χ⁽²⁾, the Raman tensors and the Born charges, and r²SCAN+rVV10 finite displacements for the vibrations at Γ, in a clamped cell at 0 K and at low optical frequency", "program": "The DFT code, with our own scripts for combining those by Veithen, Gonze and Ghosez's formula", "known_error": "In our tests on ten bulk crystals with gaps over 1.5 eV in r²SCAN, a main entry was typically 16% from the measured one and 0.6 to 1.3 times it, but three or four times off against films of AlN and GaN, and other entries were rougher."}, "notes": ["r is in Voigt's notation, with x, y and z along a, b and c. Symmetry gives the entries that aren't listed, and all change sign in the inverted crystal.", "Each largest value is over all polarisations of the light and directions of the field. The field's sense, which isn't given, is the one that makes r positive, and its parts' signs follow that.", "A field E changes the refractive index n by −n³rE/2.", "The remaining notes are on the crystal's structure and ground state.", "The gap in r²SCAN+rVV10 is typically 20 to 30% too narrow, by our tests."], "values": {"largest_r_pm_per_V": 2.83, "largest_n3r_pm_per_V": 44.2, "largest_n3r_over_the_permittivity_along_the_field_pm_per_V": 3.39, "of_the_largest_r": {"light_polarised": "at θ = 55° from z and φ = 0° from x", "field": "at θ = 57° from z and φ = 0° from x", "electrons_part_pm_per_V": 2.44, "ions_part_pm_per_V": 0.39, "clamped_permittivity_along_the_field": 13.1, "vibrations_that_give_most": [{"frequency_cm-1": 122, "part_pm_per_V": 0.65, "kinetic_energy": "68% on Se and 32% on Ba"}, {"frequency_cm-1": 198, "part_pm_per_V": -0.51, "kinetic_energy": "65% on Se and 35% on In"}]}, "r_pm_per_V": {"r51": 2.51, "r13": 2.46, "r23": -1.21, "r42": -1.09, "r33": -0.27}, "electrons_parts_pm_per_V": {"r51": 2.19, "r13": 2.09, "r23": -0.48, "r42": -0.47, "r33": -0.28}, "ions_parts_pm_per_V": {"r51": 0.32, "r13": 0.38, "r23": -0.73, "r42": -0.62, "r33": 0.0}, "refractive_indices_for_light_polarised": {"along a": 2.52, "along b": 2.429, "along c": 2.459}}, "structure": {"cell": {"a": 4.27, "b": 18.811, "c": 13.322}, "sites": [["Ba", "4a", 0, 0.1172, 0], ["Ba", "4a", 0, 0.1325, 0.3679], ["Y", "4a", 0, 0.2107, 0.6639], ["In", "4a", 0, 0.4482, 0.2449], ["Se", "4a", 0, 0.05, 0.6314], ["Se", "4a", 0, 0.291, 0.0238], ["Se", "4a", 0, 0.3129, 0.3127], ["Se", "4a", 0, 0.3568, 0.6813], ["Se", "4a", 0, 0.4948, 0.9163]], "relaxed_in": "r²SCAN+rVV10", "starting_structure": "a measured one from the Crystallography Open Database"}, "ground_state": {"method": "r²SCAN+rVV10", "program": "dft", "energy_above_hull_meV_per_atom": 0, "magnetic_order": "none"}, "notes_on_the_results": {"notes": ["The electrons' response keeps r²SCAN's own gap, which is about 1.6 eV on its k-mesh, though a mesh can miss the band edges. The cell is clamped, as above its acoustic resonances, so the part that a piezoelectric strain adds is left out.", "The product n³r is largest for about the same light and field as r.", "The ratio of n³r to the clamped permittivity along the field is largest for about the same light and field as n³r. That permittivity is 13.0."]}, "run_times": {"this_property": ["r²SCAN DFPT Raman tensors and χ⁽²⁾ with their ground state (18 atoms, 20 k-points, 160-point k-mesh for the density and further k-points of its own for the field's response): 18 min on 16 vCPUs (AMD EPYC).", "r²SCAN+rVV10 finite-difference Γ-point phonons with their ground state (18 atoms, 40 k-points): 5.8 min on 16 vCPUs (AMD EPYC).", "r²SCAN DFPT permittivity and Born charges with their ground state (18 atoms, 40 k-points, further k-points of its own for the field's response): 90 s on 16 vCPUs (AMD EPYC).", "Together these used 6.6 vCPU-hours."]}}